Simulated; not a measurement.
{"formula": "Ba2GeTe2Se2", "space_group": "P2_1/m", "property": "point defect", "of": {"defect": "Se on Ge's site"}, "method": {"name": "HSE06 supercell at one k-point, with the atoms held where r²SCAN+rVV10 left them after a search in PBEsol, and corrected for its size", "program": "VASP 6.6.1, with our DFT code for the band gap and the permittivities, and pydefect 0.10.1 for the correction"}, "notes": ["Charges from +2 to 0 were calculated, in a supercell of 56 atoms whose images lie 12.3 Å apart. There, at one mean-value k-point, away from Γ, VASP relaxed twelve defect structures with PBEsol, and then, with r²SCAN+rVV10, the best at each charge that the defect held. A relaxation stops, often at its first step in the second functional, once it is predicted to gain under 4 meV more in the first or 8 meV in the second, and that gain is counted. One that runs out of steps may have up to 50 meV left. The size correction (after Kumagai and Oba) uses a static permittivity of 11.3 to 14.1 by axis.", "Only the nearest neighbours are listed, so longer bonds may be left out.", "The remaining notes are on the crystal's structure and ground state.", "Without spin–orbit coupling, a narrow gap in r²SCAN+rVV10 of a compound of Sb, Te, Hg or Tl can be too wide as well as too narrow.", "With spin–orbit coupling a gap in r²SCAN+rVV10 is usually too narrow, so it needn't be nearer the real one than the gap without."], "caution": "Some of these results are doubtful; see the notes after them.", "values": {"host_band_gap_eV": 1.55, "stable_charges": [2, 0], "further_charges_may_be_stable": true, "transition_levels": [{"charges": "+2/0", "above_valence_band_eV": 0.28, "below_conduction_band_eV": 1.27}]}, "structure": {"cell": {"a": 7.429, "b": 7.211, "c": 9.296, "beta": 108.36}, "sites": [["Ba", "2e", 0.219, 0.25, 0.0546], ["Ba", "2e", 0.2292, 0.25, 0.5568], ["Ge", "2e", 0.7856, 0.25, 0.1989], ["Te", "2e", 0.6062, 0.25, 0.3955], ["Te", "2e", 0.6144, 0.25, 0.9112], ["Se", "4f", 0.0039, 0.0041, 0.7458]], "relaxed_in": "r²SCAN+rVV10", "starting_structure": "a calculated one from the Materials Project"}, "ground_state": {"method": "r²SCAN+rVV10", "program": "our DFT code", "energy_above_hull_meV_per_atom": 0, "magnetic_order": "none"}, "notes_on_the_results": {"notes": ["VASP then ran HSE06 on three of the defect's structures and on the perfect cell, with the atoms held. Those are the states that were stable in r²SCAN or might become so, and the hybrid hasn't tested any other charge. The valence-band top is the perfect cell's highest level, moved by r²SCAN's step from its k-point to the true top, and the gap of 1.6 eV is HSE06's by our DFT code. These values leave out spin–orbit coupling, which narrows the ground state's gap by 0.11 eV.", "As the Fermi level rises through the gap, the defect's charge goes from +2 to 0. (+2/0) lies 0.28 eV above the valence-band top and 1.27 eV below the conduction-band bottom. It takes more than one electron at once (negative U), and there the charge +1 lies 0.16 eV higher. No negative state was found to be stable in the gap.", "Counting from the valence-band top, the study from r²SCAN+rVV10's energies, in the same gap, has (+2/0) at 0.04 eV.", "At a charge of +2, it has 2 Se at 2.37 Å, where Ge had 2 Se at 2.36 Å and 2 Te at 2.58 Å (of which 2 Te are now 3.20 to 3.23 Å away), and lies 0.3 Å off the site, and 2 Te atoms have moved 1.0 to 1.2 Å off their sites, and two Te have formed a bond of 2.84 Å. At a charge of 0, it has 2 Se at 2.44 Å and 2 Te at 2.78 to 2.81 Å, where Ge had 2 Se at 2.36 Å and 2 Te at 2.58 Å.", "No run was made at a negative charge, since the search stops where PBEsol shows no level of the defect's own for more electrons, so such a state isn't ruled out. That near the valence-band top, and at so high a charge, (+2/0) may not lie in the gap at all, given the error of the correction for the cell's size."], "on_the_method": {"known_error": "This sort of defect wasn't checked systematically, but donors' levels deeper than 0.1 eV were 0.3 eV from measured ones on average, and anion vacancies' 0.5 eV."}}, "run_times": {"this_property": ["Our DFT code, r²SCAN single point (14 atoms, 24 k-points): 16 s on 4 vCPUs (AMD EPYC).", "Our DFT code, r²SCAN single point (14 atoms, 90 k-points): 15 s on 16 vCPUs (AMD EPYC).", "Our DFT code, r²SCAN single point with band energies (14 atoms, 24 k-points, bands at 75 k-points): 16 s on 16 vCPUs (AMD EPYC).", "Our DFT code, r²SCAN single point with band energies (14 atoms, 24 k-points, bands at 22 k-points): 26 s on 4 vCPUs (AMD EPYC).", "Our DFT code, HSE06 single point with band energies (14 atoms, 36 k-points, bands at 3 k-points): 3.2 min on 32 vCPUs (AMD EPYC).", "Our DFT code, r²SCAN single point with band energies (14 atoms, 40 k-points, bands at 4 k-points): 19 s on 4 vCPUs (AMD EPYC).", "Our DFT code, r²SCAN DFPT Γ-point phonons, permittivity and Born charges with their ground state (14 atoms, 60 k-points, further k-points of its own for the field's response): 3.7 min on 16 vCPUs (AMD EPYC).", "pydefect, finite-size charge corrections, 10 runs: 2 to 3 s each on 4 vCPUs, summing to 23 s.", "Its runs, timed or not, include those on the perfect crystal, and the semilocal search for the defect's structures."]}}